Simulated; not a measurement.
{"formula": "Ag2GaBO4", "space_group": "I-4", "property": "point defect", "of": {"defect": "interstitial B"}, "method": {"name": "HSE06 supercell at one k-point, with the atoms held where r²SCAN left them after a search in PBEsol, and corrected for its size", "program": "VASP 6.6.1, with our DFT code for the band gap and the permittivities, and pydefect 0.10.1 for the correction", "known_error": "This sort of defect wasn't checked systematically, but donors' levels deeper than 0.1 eV were 0.3 eV from measured ones on average, and anion vacancies' 0.5 eV."}, "notes": ["Each charge's spin was chosen at a k-point that splits degenerate levels, and in PBEsol unless another came close there, so a higher one may be the true one. Only its likeliest places were calculated, so a lower one may have been missed. Only the nearest neighbours are listed, so longer bonds may be left out.", "The remaining notes are on the crystal's structure and ground state.", "r²SCAN puts Cu's and Ag's filled d levels too high, so such a compound's gap is typically 0.8 to 1.5 eV too narrow, and can close."], "caution": "Some of these results are doubtful; see the notes after them.", "values": {"host_band_gap_eV": 2.07, "stable_charges": null, "transition_levels": [{"charges": "+3/+2", "above_valence_band_eV": 1.35, "below_conduction_band_eV": 0.72}, {"charges": "+2/0", "above_valence_band_eV": null, "below_conduction_band_eV": null}]}, "structure": {"cell": {"a": 4.894, "c": 7.507}, "sites": [["Ag", "2a", 0, 0, 0], ["Ag", "2c", 0, 0.5, 0.25], ["Ga", "2b", 0, 0, 0.5], ["B", "2d", 0, 0.5, 0.75], ["O", "8g", 0.1277, 0.2842, 0.6385]], "relaxed_in": "r²SCAN", "starting_structure": "a calculated one from the Alexandria database"}, "ground_state": {"method": "r²SCAN", "program": "our DFT code", "energy_above_hull_meV_per_atom": 77, "magnetic_order": "none"}, "notes_on_the_results": {"notes": ["Charges from +3 to +1 were calculated, in a supercell of 64 atoms whose images lie 9.8 Å apart. There, at one mean-value k-point, away from Γ, VASP relaxed about 26 defect structures with PBEsol, and then, with r²SCAN, the best at each charge that the defect held. A relaxation stops, often at its first step in the second functional, once it is predicted to gain under 4 meV more in the first or 8 meV in the second, and that gain is counted. One that runs out of steps may have up to 50 meV left. The size correction (after Kumagai and Oba) uses a static permittivity of 10.7 to 11.7 by axis.", "VASP then ran HSE06 on three of the defect's structures and on the perfect cell, with the atoms held. Those are the states that were stable in r²SCAN or might become so, and the hybrid hasn't tested any other charge. The valence-band top is the perfect cell's highest level, moved by r²SCAN's step from its k-point to the true top, and the gap of 2.1 eV is HSE06's by our DFT code.", "A carrier that is widely spread in r²SCAN isn't shown to be localised in the hybrid. In so small a cell its exchange with itself and the size correction then make its level too deep, so that isn't settled.", "As the Fermi level rises through the gap, the defect's charge seems to go from +3 to +2, then 0. (+3/+2) lies 1.35 eV above the valence-band top and 0.72 eV below the conduction-band bottom. (+2/0) isn't settled, and came out 2.04 eV above the valence-band top and 0.03 eV below the conduction-band bottom. It takes more than one electron at once, but there the charge +1 lies 0.01 eV higher, so near that a negative U isn't shown. No negative state was found to be stable in the gap.", "At a charge of +3, it has 3 O at 1.35 to 1.40 Å, and one O atom has moved 1.1 Å towards it. At a charge of +2, with one unpaired electron and 59% of the atoms' spin on one Ga, two Ag and one O, it has 3 O at 1.36 to 1.39 Å, and one O atom has moved 1.1 Å towards it. At a charge of +1, it has 2 O at 1.36 to 1.45 Å, and one B atom has moved 0.8 Å away from it.", "Where this defect's charge is +3, an atom has left its site, or a carrier lies some way off, so the defect has no clear centre. The size correction's point charge is then put at whichever of several places, among the defect's parts, makes the correction largest. One point charge describes so extended a defect only roughly, so that energy and its levels are less sure.", "No run was made at a charge of 0, so a deeper state there isn't ruled out. No run was made at a negative charge, since the search stops where PBEsol shows no level of the defect's own for more electrons, so such a state isn't ruled out.", "The search started with this B in the crystal's open spaces, in a bond, and sharing a site with an atom of each element, though the outermost charges may have begun only in the open spaces. Where that left a charge with several likely forms, r²SCAN relaxed each, and chose among them. A lower form that none of the starts leads to isn't ruled out."]}, "run_times": {"this_property": ["Our DFT code, r²SCAN single point (8 atoms, 5×5×5 k-mesh): 5 s on 4 vCPUs (Intel Xeon 6975P-C).", "Our DFT code, HSE06 single point with band energies (8 atoms, 6×6×6 k-mesh, bands at 2 k-points): 30 s on 16 vCPUs (AMD EPYC).", "Our DFT code, r²SCAN single point with band energies (8 atoms, 6×6×6 k-mesh, bands at 4 k-points): 11 s on 4 vCPUs (Intel Xeon Platinum 8175M).", "Our DFT code, r²SCAN DFPT Γ-point phonons, permittivity and Born charges with their ground state (8 atoms, 245 k-points, further k-points of its own for the field's response): 1.9 min on 4 vCPUs (Intel Xeon 6975P-C).", "pydefect, finite-size charge corrections, 35 runs: 2 to 4 s each on 4 vCPUs, summing to 1.7 min.", "Its runs, timed or not, include those on the perfect crystal, and the semilocal search for the defect's structures."]}}